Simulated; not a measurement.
{"formula": "Ba2Mg3In4", "space_group": "Cmce", "property": "Bader charges", "method": {"name": "r²SCAN, with Bader's analysis of the density", "program": "our DFT code", "known_error": "In our tests on over 100 crystals, our DFT code's and VASP's mean charges of an element differed by 0.01 e in the median, and by about 0.3 e at most, in perchlorates, where our DFT code's match a calculation with all the electrons."}, "notes": ["Sites are numbered by element in the order of the structure's list, and are given only where an element's atoms differ by 0.05 e or more.", "A Bader charge is not an oxidation state: in a salt it's usually smaller, and in an alloy it also counts how the atoms share the space.", "Our own script averages the atoms' charges, and gives any maximum of the density on a bond between two like atoms of a non-metal or metalloid to those atoms.", "Electrons between the atoms, as in an electride, count as an atom's unless the density has a maximum there."], "values": {"mean_charges_e": {"Ba": 1.11, "Mg": 1.2, "In": -1.46}, "charges_of_unlike_sites_e": {"In1": -1.2, "In2": -1.71}, "mean_basin_volumes_Å3": {"Ba": 30.3, "Mg": 11.7, "In": 43.0}}, "structure": {"cell": {"a": 6.648, "b": 18.245, "c": 8.824}, "sites": [["Ba", "8f", 0, 0.1018, 0.3948], ["Mg", "4a", 0, 0, 0], ["Mg", "8e", 0.25, 0.2682, 0.25], ["In", "8e", 0.25, 0.4312, 0.25], ["In", "8f", 0, 0.1722, 0.0013]], "relaxed_in": "r²SCAN", "starting_structure": "a calculated one from the Alexandria database"}, "ground_state": {"method": "r²SCAN", "program": "our DFT code", "energy_above_hull_meV_per_atom": 99, "magnetic_order": "none"}, "run_times": {"this_property": ["Our DFT code, r²SCAN single point with Bader charges (18 atoms, 160 k-points): 20 s on 16 vCPUs (Intel Xeon)."]}}